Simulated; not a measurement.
{"formula": "Ba2Y(CO3)2F3", "space_group": "Pbcn", "property": "point defect", "of": {"defect": "Zr on Y's site"}, "method": {"name": "r²SCAN supercell at one k-point, searched from several starting structures in PBEsol, corrected for its size, and set against HSE06's band edges", "program": "VASP 6.6.1, with our DFT code for the band edges and the permittivity, and pydefect 0.10.1 for the correction", "known_error": "Twenty donors' levels were 0.15 eV from measured ones on average, but the seven deeper than 0.1 eV were 0.4 off and the worst 1.4; formation energies were 0.5 eV off for Schottky and Frenkel pairs, nearly all in halides, and a like calculation of neutral oxygen vacancies was 0.8 eV off."}, "notes": ["Charges from +1 to −3 were calculated, in a supercell of 112 atoms whose images lie 11.7 Å apart. There, at one mean-value k-point, away from Γ, VASP relaxed 19 defect structures with PBEsol, and then, with r²SCAN, the best at each charge that the defect held. A relaxation stops, often at its first step in the second functional, once it is predicted to gain under 4 meV more in the first or 8 meV in the second, and that gain is counted. One that runs out of steps may have up to 50 meV left. The size correction (after Kumagai and Oba) uses a static permittivity of 7.8 to 9.8 by axis.", "Where Zr has a partly filled d or f shell, its levels are less sure, since r²SCAN misplaces such a shell.", "The remaining notes are on the crystal's structure and ground state.", "The gap in r²SCAN is typically 20 to 30% too narrow, by our tests."], "caution": "Some of these results are doubtful; see the notes after them.", "structure": {"cell": {"a": 9.467, "b": 6.96, "c": 11.805}, "sites": [["Ba", "8d", 0.1203, 0.2382, 0.0711], ["Y", "4c", 0, 0.7726, 0.25], ["C", "8d", 0.1943, 0.4795, 0.3204], ["O", "8d", 0.0894, 0.4797, 0.8862], ["O", "8d", 0.1876, 0.4562, 0.7176], ["O", "8d", 0.202, 0.1197, 0.8552], ["F", "4c", 0, 0.1003, 0.25], ["F", "8d", 0.0941, 0.1504, 0.578]], "relaxed_in": "r²SCAN", "starting_structure": "a measured one from the Crystallography Open Database"}, "values": {"host_band_gap_eV": 7.36, "stable_charges": [1, 0, -1, -3], "transition_levels": [{"charges": "+1/0", "above_valence_band_eV": 5.31, "below_conduction_band_eV": 2.05}, {"charges": "0/-1", "above_valence_band_eV": 5.87, "below_conduction_band_eV": 1.49}, {"charges": "-1/-3", "above_valence_band_eV": 6.19, "below_conduction_band_eV": 1.17}], "formation_energy_with_fermi_level_at_valence_band_top_eV": {"+1": -3.06, "0": 2.25, "-1": 8.13, "-2": 14.69, "-3": 20.5}, "formation_energy_with_fermi_level_in_mid_gap_eV": 0.62, "growth_for_these_energies": {"favours_the_defect": "most", "chemical_potentials_from_elements_at_0_K_eV": {"Zr": -7.13, "Y": -8.04}, "in_equilibrium_with": ["elemental C", "solid BaCO₃ from the Materials Project", "solid CO₂ from the Materials Project", "solid Ba₂ZrF₈ from the Materials Project", "solid BaZr₃O₄F₆ (structure by analogy)"]}, "unpaired_electrons": {"+1": 0, "0": 1, "-1": 0, "-3": 0}, "capture_of_a_carrier": {"charge_before": 0, "captures": "hole", "zero_phonon_line_eV": 5.31, "relaxation_energy_eV": 1.49, "mean_phonon_energy_meV": 63, "huang_rhys_factor": 23.5, "classical_barrier_to_nonradiative_capture_eV": 2.45, "emission_peak_if_radiative_eV": 3.82, "emission_width_at_300_K_eV": 0.79}}, "ground_state": {"method": "r²SCAN", "program": "our DFT code", "energy_above_hull_meV_per_atom": 0, "magnetic_order": "none"}, "notes_on_the_results": {"notes": ["Aligned by the mean electrostatic potential, HSE06's valence-band top lies 0.88 eV below r²SCAN's, and its conduction-band bottom 0.44 eV above r²SCAN's, whose gap is 6.05 eV with the supercell's settings. Unless it is said below, a deep level stays put while those edges move, so its depth changes by that edge's shift.", "The level (−1/−3) takes more than one electron at once (negative U), and there the charge −2 lies 0.37 eV higher.", "At a charge of +1, it has 3 F at 2.13 Å and 6 O at 2.27 to 2.34 Å, where Y had 3 F at 2.28 Å and 6 O at 2.40 to 2.53 Å. At a charge of 0, with one unpaired electron and 90% of the atoms' spin on one Zr, it has 3 F at 2.16 to 2.26 Å and 5 O at 2.28 to 2.44 Å, where Y had 3 F at 2.28 Å and 6 O at 2.40 to 2.53 Å (of which 1 O is now 3.23 Å away). At a charge of −1, it has 6 O at 2.06 to 2.46 Å and 3 F at 2.21 to 2.26 Å, where Y had 3 F at 2.28 Å and 6 O at 2.40 to 2.53 Å. At a charge of −3, it has 2 O at 2.07 to 2.14 Å, 3 F at 2.22 to 2.25 Å and 2 C at 2.29 to 2.35 Å, where Y had 3 F at 2.28 Å and 6 O at 2.40 to 2.53 Å (of which 4 O are now 3.02 to 3.53 Å away), and lies 0.9 Å off the site, and 3 O atoms have moved 0.9 to 1.0 Å off their sites.", "At a charge of 0 the defect can capture a hole from the valence-band top, which frees 5.31 eV. The atoms then move, by 5.2 amu^½ Å in mass-weighted distance, and give 1.49 eV to phonons, so the emission peaks at 3.82 eV. Of that relaxation, 0.44 eV is the correction for the cell's size, mostly for the ions' polarisation beyond it. The motion and its forces are only those within the cell. By the forces that set off that motion, the phonons' mean energy is 63 meV, and so the Huang–Rhys factor is 24. That makes the band 0.72 eV wide at half its height in the cold, and 0.79 eV at 300 K. The two states' parabolas cross 2.5 eV up, which is the classical barrier to capture without light. Any error in HSE06's gap passes into these energies. Stiff modes rule the phonons' mean energy, so the Huang–Rhys factor is a lower bound. This isn't the light of a transition within Zr's own d or f shells, which wasn't calculated. The hole is taken from its band's edge, though by this method it first traps itself in this crystal, by 1.07 eV, which would lower the zero-phonon line by as much. In our tests in GaN, this method's emission peaks were 0.15 to 0.9 eV too low.", "F₂ and O₂ are taken as no richer than at 1000 K and 1 bar, and all else is at 0 K. With the Fermi level less than 3.06 eV above the valence-band top, or less than 0.53 eV below the conduction-band bottom, its energy is below zero, so it would form until it had pushed the Fermi level back.", "By this method, the last electron at a charge of −1 and −3 is bound hardly more deeply, if at all, than one that traps itself in the perfect crystal, which gains 1.87 eV with its self-interaction avoided. So it may belong or pass to the host, and those charges may not be stable. Each charge's spin was chosen at a k-point that splits degenerate levels, and in PBEsol unless another came close there, so a higher one may be the true one. Only the nearest neighbours are listed, so longer bonds may be left out. HSE06 often makes so wide a gap too narrow, by a few tenths of an eV or, in the widest, by over 2 eV, so levels may lie further from one edge or both than is given, and one just inside the true gap may be missed. The edges' error also passes into the formation energies of charged states, and of those with a shallow or localised carrier."]}, "run_times": {"this_property": ["Our DFT code, r²SCAN single point (56 atoms, 12 k-points): 17 s on 4 vCPUs (AMD EPYC 9R45).", "Our DFT code, HSE06 single point with band energies (56 atoms, 8 k-points, bands at 5 k-points): 6.5 min on 32 vCPUs (AMD EPYC).", "Our DFT code, r²SCAN single point with band energies (56 atoms, 45 k-points, bands at 4 k-points): 25 s on 16 vCPUs (AMD EPYC).", "Our DFT code, r²SCAN DFPT Γ-point phonons, permittivity and Born charges with their ground state (56 atoms, 12 k-points, further k-points of its own for the field's response): 4.3 min on 16 vCPUs (AMD EPYC).", "pydefect, finite-size charge corrections, 26 runs: 2 to 5 s each on 4 vCPUs (AMD EPYC), summing to 69 s.", "Its runs, timed or not, include those on the perfect crystal, and any on an element, but not those behind its hull of competing phases."]}}